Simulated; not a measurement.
{"formula": "In2MoO6", "space_group": "P4_2/mnm", "property": "elastic stiffness", "method": {"name": "r²SCAN, from the stresses under strains of about 1% with the atoms relaxed, at 0 K", "program": "dft", "known_error": "In our tests of r²SCAN on semiconductors and insulators without moments, the bulk modulus was typically 6% from the measured one (167 crystals), and the shear modulus 4%, mostly too high (57)."}, "notes": ["The constants are the independent ones, in Voigt's notation, with x along a and y in the plane of a and b.", "The first three moduli are a polycrystal's, as Hill's means of Reuss's and Voigt's bounds, and they give the sound speeds and the Debye temperature. The hydrostatic bulk modulus is a single crystal's, in the limit of zero pressure. The minimum conductivity is Cahill's estimate of what vibrations alone would carry in the same solid fully disordered, at high temperature, and isn't the crystal's.", "An elastically stable crystal can still have unstable vibrations.", "The remaining notes are on the crystal's structure and ground state.", "The gap in r²SCAN is typically 20 to 30% too narrow, by our tests."], "caution": "Some of these results are doubtful; see the notes after them.", "values": {"bulk_modulus_GPa": 189, "shear_modulus_GPa": 74.3, "young_modulus_GPa": 197, "poisson_ratio": 0.33, "elastically_stable": true, "elastic_constants_GPa": {"C11": 229, "C12": 172, "C13": 136, "C33": 378, "C44": 68.3, "C66": 163}, "density_g_per_cm3": 6.33, "hydrostatic_bulk_modulus_GPa": 187, "bulk_modulus_bounds_GPa": [187, 192], "shear_modulus_bounds_GPa": [62.4, 86.1], "universal_anisotropy_index": 1.9, "bulk_over_shear_modulus": 2.55, "young_moduli_along_x_y_z_GPa": [97.1, 97.1, 285], "linear_compressibilities_along_x_y_z_per_TPa": [2.11, 2.11, 1.12], "longitudinal_sound_speed_km_per_s": 6.75, "transverse_sound_speed_km_per_s": 3.43, "mean_sound_speed_km_per_s": 3.84, "debye_temperature_K": 495, "minimum_lattice_thermal_conductivity_W_per_m_K": 1.4}, "structure": {"cell": {"a": 4.815, "c": 9.549}, "sites": [["In", "4e", 0, 0, 0.3354], ["Mo", "2a", 0, 0, 0], ["O", "4f", 0.2827, 0.2827, 0], ["O", "8j", 0.3118, 0.3118, 0.3505]], "relaxed_in": "r²SCAN", "starting_structure": "a calculated one from the Alexandria database"}, "ground_state": {"method": "r²SCAN", "program": "dft", "energy_above_hull_meV_per_atom": 79, "magnetic_order": "none"}, "notes_on_the_results": {"notes": ["The crystal is so anisotropic that its polycrystal's shear modulus, and what follows from that, is only a rough guide."]}, "run_times": {"this_property": ["r²SCAN relaxation in a fixed cell for the elastic constants, 5 runs (18 atoms, 100 k-points): from 10 s (3 steps) to 21 s (5 steps) on 16 vCPUs (AMD EPYC), summing to 75 s."]}}